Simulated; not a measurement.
{"formula": "TiPdP", "space_group": "P-62m", "property": "electric field gradients and quadrupole couplings", "method": {"name": "r²SCAN", "program": "dft", "known_error": "In our tests on 74 crystals, none a known magnet or with a U, 83 quadrupole couplings lay typically 10% from the measured ones, but small ones can be far off, and in four salts with nearly degenerate d orbitals Fe's Mössbauer splittings were mostly 1.6 to 3 times too large."}, "notes": ["The gradients are for atoms at rest. Vzz is the tensor's principal value of largest size. A coupling is the size of eQVzz/h, for the isotope's tabulated quadrupole moment Q (Stone, IAEA, INDC(NDS)-0833, 2021). A site's number counts its element's sites in the structure's order.", "The gradients are those of the magnetic state, whose order, uneven filling of the orbitals or slight distortion can give a site a gradient or an asymmetry that the structure's symmetry forbids. Where it makes a site's atoms differ, the largest is given. An NQR line leaves out the hyperfine field of that order, which would split it."], "caution": "Some of these results are doubtful; see the notes after them.", "structure": {"cell": {"a": 6.334, "c": 3.73}, "sites": [["Ti", "3f", 0.4028, 0, 0], ["Pd", "3g", 0.7357, 0, 0.5], ["P", "1a", 0, 0, 0], ["P", "2d", "1/3", "2/3", 0.5]], "relaxed_in": "r²SCAN", "starting_structure": "a calculated one from the Alexandria database"}, "values": {"sites": {"Ti": {"Vzz_1e21_V_per_m2": -2.53, "asymmetry": 0.46, "Vzz_axis": "at right angles to c (towards a neighbouring P)", "isotope": "49Ti", "quadrupole_coupling_size_MHz": 15.1, "highest_NQR_line_MHz": 3.17}, "Pd": {"Vzz_1e21_V_per_m2": null}, "P1": {"Vzz_1e21_V_per_m2": 3.33, "asymmetry": 0.0}, "P2": {"Vzz_1e21_V_per_m2": -2.01, "asymmetry": 0.0}}}, "ground_state": {"method": "r²SCAN", "program": "dft", "energy_above_hull_meV_per_atom": 18, "magnetic_order": "ferromagnetic", "kind_of_order_is_decided_in_this_method": false}, "notes_on_the_results": {"notes": ["In 10²¹ V/m², Vzz comes out as −2.81 (asymmetry 0.38) at Pd. That isn't given as a value, since it's what is left of large parts that cancel, on which our codes have disagreed.", "At P1 and P2, a coarser mesh of k-points may change the gradient by up to a quarter, or by 0.04 × 10²¹ V/m² where it is small.", "The remaining notes are on the crystal's structure and ground state.", "Another structure of this formula, one built by analogy with a form of TiNiP, in space group Pnma, lies 6 meV per atom below the crystal.", "The magnetic order is undecided, since the lowest states are too close to rank with confidence. DFT often gives a metal weak moments that the real one lacks, so this one's may not be real."]}, "run_times": {"this_property": ["r²SCAN single point with electric field gradients, 2 runs (9 atoms, spin-polarised): 43 s (1,700 k-points) and 69 s (3,718 k-points) on 16 vCPUs (AMD EPYC)."]}}